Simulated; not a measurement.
{"formula": "KNaLiBr3", "space_group": "P2_1/m", "property": "Bader charges", "method": {"name": "r²SCAN+rVV10, with Bader's analysis of the density", "program": "our DFT code", "known_error": "In our tests on over 100 crystals, our DFT code's and VASP's mean charges of an element differed by 0.01 e in the median, and by about 0.3 e at most, in perchlorates, where our DFT code's match a calculation with all the electrons."}, "notes": ["A Bader charge is not an oxidation state: in a salt it's usually smaller, and in an alloy it also counts how the atoms share the space.", "Our own script averages the atoms' charges, and gives any maximum of the density on a bond between two like atoms of a non-metal or metalloid to those atoms.", "The remaining notes are on the crystal's structure and ground state.", "The gap of a halide in r²SCAN+rVV10 is typically 25 to 35% too narrow, by our tests."], "values": {"mean_charges_e": {"K": 0.85, "Na": 0.87, "Li": 0.89, "Br": -0.87}, "mean_basin_volumes_Å3": {"K": 21.8, "Na": 9.6, "Li": 3.7, "Br": 43.7}}, "structure": {"cell": {"a": 8.733, "b": 4.286, "c": 9.552, "beta": 105.12}, "sites": [["K", "2e", 0.1998, 0.25, 0.2281], ["Na", "2e", 0.6588, 0.25, 0.1327], ["Li", "2e", 0.1015, 0.25, 0.6092], ["Br", "2e", 0.1026, 0.25, 0.8647], ["Br", "2e", 0.5448, 0.25, 0.8205], ["Br", "2e", 0.8043, 0.25, 0.4784]], "relaxed_in": "r²SCAN+rVV10", "starting_structure": "a calculated one from the Alexandria database"}, "ground_state": {"method": "r²SCAN+rVV10", "program": "our DFT code", "energy_above_hull_meV_per_atom": 33, "magnetic_order": "none"}, "notes_on_the_results": {"notes": ["The basins leave out 4% of the cell, where the density is under 0.001 electrons per bohr³."]}, "run_times": {"this_property": ["Our DFT code, r²SCAN+rVV10 single point with Bader charges (12 atoms, 120 k-points): 13 s on 16 vCPUs (Intel Xeon)."]}}